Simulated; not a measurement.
{"formula": "RbTl2TaBr8", "space_group": "P2/m", "property": "relaxed structure and formation energy", "method": {"name": "r²SCAN+rVV10", "program": "our DFT code"}, "notes": ["The values with spin–orbit coupling rest on a further run, with no atom moved. All the others leave it out. In our tests on six compounds, our DFT code and VASP differed by 0.01 eV per atom on average in the coupling's effect on the formation energy.", "The hull is built from a list of measured and predicted phases of these elements, in the same method. Most of those were relaxed by a learned potential and then loosely by DFT, which in a few left the potential's cell as it was.", "In our tests the cohesive energies of 22 transition metals missed by 0.4 eV per atom on average, and a compound carries its elements' errors in proportion.", "Without spin–orbit coupling, which lowers free atoms of Tl, Pb, Bi and Po, the cohesive energy is too high.", "A label such as Br1 counts that element's sites, in the structure's order.", "Our list of phases has no other structure of this formula, so none was compared.", "The gap of a halide in r²SCAN+rVV10 is typically 25 to 35% too narrow, by our tests."], "values": {"formation_energy_eV_per_atom": -1.133, "energy_above_hull_meV_per_atom": 75, "cohesive_energy_eV_per_atom": 3.28, "band_gap_eV": 1.25, "gap_is_direct": false, "least_direct_gap_eV": 1.28, "density_g_per_cm3": 5.18, "volume_Å3_per_atom": 35.15, "magnetic_order": "none", "formation_energy_with_spin_orbit_eV_per_atom": -1.105, "band_gap_with_spin_orbit_eV": 1.2, "least_direct_gap_with_spin_orbit_eV": 1.2, "dimensions_of_bonding": 3, "is_polar": false, "nearest_neighbours_Å": {"Ta–Br": 2.49, "Tl–Br": 3.04, "Rb–Br": 3.51}, "neighbours": {"Rb": "8 Br (2 at 3.51, 4 at 3.57 and 2 at 3.79 Å)", "Tl": "6 Br (2 at 3.04 and 4 at 3.38 Å)", "Ta": "6 Br (2 at 2.49 and 4 at 2.54 Å) [TaBr₆ octahedron]", "Br1": "2 Tl at 3.04 Å (95° apart) and 2 Rb at 3.51 and 3.79 Å", "Br2": "1 Ta at 2.49 Å and 2 Tl at 3.38 Å", "Br3": "1 Ta at 2.54 Å, 1 Tl at 3.38 Å and 1 Rb at 3.57 Å"}, "lowest_mixture_of_other_formulas": [{"formula": "RbTaBr6", "space_group": "C2/c", "share_of_atoms": 0.667, "formation_energy_eV_per_atom": -1.334, "structure_is_from": "OQMD"}, {"formula": "TlBr", "space_group": "Pm-3m", "share_of_atoms": 0.333, "formation_energy_eV_per_atom": -0.954, "structure_is_from": "the Materials Project"}], "energy_above_that_mixture_meV_per_atom": 75}, "structure": {"cell": {"a": 6.195, "b": 9.787, "c": 7.654, "beta": 114.67}, "sites": [["Rb", "1a", 0, 0, 0], ["Tl", "2k", 0, 0.2293, 0.5], ["Ta", "1b", 0, 0.5, 0], ["Br", "2m", 0.3303, 0, 0.723], ["Br", "2n", 0.2244, 0.5, 0.7952], ["Br", "4o", 0.2715, 0.3162, 0.2135]], "relaxed_in": "r²SCAN+rVV10", "before_relaxation": {"source": "a calculated one from the Alexandria database", "space_group": "P2/m", "cell": {"a": 6.647, "b": 9.776, "c": 8.248, "beta": 111.1}, "sites": [["Rb", "1a", 0, 0, 0], ["Tl", "2k", 0, 0.2313, 0.5], ["Ta", "1b", 0, 0.5, 0], ["Br", "2m", 0.2768, 0, 0.7203], ["Br", "2n", 0.2297, 0.5, 0.8149], ["Br", "4o", 0.2407, 0.3164, 0.1955]]}}, "notes_on_the_results": {"notes": ["DFT reaches this structure both by itself and after a learned potential has taken the relaxation's first steps. No distortion of lower symmetry was looked for, except any that an order of spins or orbitals brings, so the crystal may be unstable against one.", "Through its 6 Br, Tl shares edges with 2 Tl and 2 Ta. Through its 6 Br, Ta shares edges with 4 Tl. That count leaves out Rb.", "The crystal's strongest bonds, judged by their lengths, formed layers before its relaxation, and now form a three-dimensional network. A bond that joins them, Rb–Br, has shortened from 4.52 to 3.79 Å.", "The formation energy is relative to bcc Rb, hcp Tl, bcc Ta and solid Br₂.", "No moments survive from a start with parallel spins.", "The band gap is indirect, from the zone-boundary point k = (0, 0.5, 0.5) to the zone-boundary point k = (0.5, 0.5, 0). The least direct gap lies at Γ. Here k is in the reciprocal axes of the conventional cell."], "on_the_method": {"known_error": "On compounds with a large volume per atom in our tests, it missed measured formation enthalpies by 0.06 eV per atom and volumes by 1.7% on average. Its competing phases and elements may have used any of our builds. Put on one zero, their energies agreed within 0.13 meV per atom in nine of ten, but about one magnetic run in fifty ended in another state."}}, "run_times": {"relaxation_and_ground_state": ["The learned potential PET-MAD, first guess at the structure, which DFT may not use (12 atoms): 16 s on 4 vCPUs (AMD EPYC).", "Our DFT code, r²SCAN+rVV10 single point, 3 runs (12 atoms, 20 k-points): from 14 s to 26 s (spin-polarised) on 4 vCPUs (Intel Xeon), summing to 65 s.", "Our DFT code, r²SCAN+rVV10 relaxation, 4 runs (12 atoms): from 6 s (20 k-points, 2 steps) to 20 s (24 k-points, 6 steps) on 16 vCPUs (Intel Xeon), summing to 49 s.", "Our DFT code, r²SCAN+rVV10 relaxation (12 atoms, 12 k-points, 6 steps): 30 s on 4 vCPUs (Intel Xeon).", "Our DFT code, r²SCAN+rVV10 single point with band energies, 2 runs (12 atoms, 24 k-points): 9 s (bands at 29 k-points) and 10 s (bands at 86 k-points) on 16 vCPUs (Intel Xeon).", "Our DFT code, r²SCAN+rVV10+SOC single point with band energies (12 atoms, 20 k-points, bands at 10 k-points): 15 s on 16 vCPUs (Intel Xeon).", "Together these used 30 vCPU-minutes."]}}